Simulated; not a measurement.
{"fragment": "Cl", "formula": "Cl", "covered_by": "Cl*, 7 in the cell, or 6.9 a nm²", "face": "Ru(0001)", "about": "Part of a network of reactions for the thermal atomic layer deposition of Ru on itself. The slab was cut from the crystal at rev-vdW-DF2's lattice (a = 2.711, c = 4.276 Å), and is 6.4 Å thick, with its lowest 50% of atoms held. In rev-vdW-DF2's tests of this slab with Cl, CO and an adatom, a finer k-mesh than the energies' moved an energy of adsorption by up to 0.01 eV (0.5%), a wider cell (where the site was the same) by 0.01 eV (0.6%), and more held layers by 0.07 eV (3.3%), where the percentages are of those energies' mean size.", "method": "Plane-wave PAW DFT in our DFT code. rev-vdW-DF2 made the structures and vibrations, from starts that learned potentials proposed, and r²SCAN+rVV10, optB88-vdW and RPBE are single points on those structures. optB88-vdW is close kin to rev-vdW-DF2, so their agreement shows little. RPBE has no dispersion, so it binds large fragments too weakly, to the slab and to each other. A star marks what is adsorbed. Energies are electronic, with no zero-point energy unless they say so. PET-MAD ran with D3 dispersion. The slab is Ru64, with its lowest 32 atoms held, in a cell of 1.02 nm² by 22.5 Å, with a dipole correction. Its k-mesh is 2×2 shifted for structures and 3×3 shifted for energies, which are extrapolated from a Gaussian smearing of 0.2 eV. Each energy had a search for lower electronic states. rev-vdW-DF2's also tested for a magnet, and the other methods have spin only where it found one. In a bond or a structure the slab's atoms are marked (s) and the layer's (l), and z is from the slab's highest atom under the layer alone. Atoms count as bonded within 1.22 times the sum of their covalent radii plus 0.1 Å, and hollows of different stacking aren't told apart. Wavenumbers are with the slab held still, so by the reduced mass the stretch of a bond to one of its atoms is too low, by up to about half where that atom is much the lighter. The layer is held still too, so the stretch of a heavy atom's bond to one of its light atoms can be several times too low. The layer's copies are spectators, and whatever the equation names is added to them. Every structure has that same count, which stay whole on the slab but are arranged anew, and its energy is taken against the layer alone, as its own search arranged it, which needn't be the lowest way. What is added can squeeze the spectators into the rest of a small cell, which can cost more than on a wide face at this coverage. Only a metal atom that is added, bare or in a complex, may bond to spectators, and not if one of its ligands is their like. Any other bond to one counts as another species, and so as another step. Whether such a layer would form, or last at a process's temperature, isn't tested here.", "the_layer_alone_in_rev-vdW-DF2": {"copies_by_their_bonds": {"Cl to 2 Ru": 6, "Cl to 3 Ru": 1}}, "known_errors": ["Against 9 binding energies of H, O and small molecules on Ru, Rh and Ir, derived from measurements, the mean absolute error was 0.33 eV (29% of the mean size) in rev-vdW-DF2, 0.49 (43%) in r²SCAN+rVV10, 0.33 (29%) in optB88-vdW and 0.29 (25%) in RPBE. In rev-vdW-DF2, all of them were too strong. RPBE's error is mostly that of NH₃ and two alkanes, which it binds too weakly or not at all. In rev-vdW-DF2, 7 differences between them of over 0.2 eV (0.61 on average) were 25% off, and 100% had the right sign. So rev-vdW-DF2 missed our pass mark (0.2 eV and 25%, with differences under 50% off and 85% right in sign). Trends between faces are barely tested. No measured case had a halogen, a precursor or a large ligand, or was on Mo or a compound.", "That check is of clean faces. Among spectators only two values were checked, water's binding among O on Ru and CO's barrier to burning among O on Rh (with 0.44 of a layer, against the measured 0.5), and the mean absolute error was 0.18 eV (20% of the mean size) in rev-vdW-DF2, 0.33 (37%) in r²SCAN+rVV10, 0.18 (21%) in optB88-vdW and 0.27 (30%) in RPBE. These are too few for a pass.", "A lower arrangement may exist. A fragment that is no step's reactant has seldom had such a start.", "Of 161 random states and tops on covered faces, a search twice as long from another seed found one lower by over 0.1 eV for 29 (18%), by 1.12 eV at most, and only a higher one for 25. It found one for 1 of the 2 that had none.", "In 14 random cases with no spin in the narrower cells, VASP's r²SCAN+rVV10 gave the saddles' heights over their two ends within 0.008 eV of this program's on average (1.0% of their mean size), and 0.04 eV at worst."], "search": "The learned potential PET-MAD relaxed 56 starts, and then 32 changes to the lowest. Another learned potential relaxed the lowest again. DFT relaxed 5 of the proposed structures.", "reaction": "Cl(g) → Cl*", "its_energy_eV": {"covered": {"rev-vdW-DF2": -2.9, "r²SCAN+rVV10": -2.99, "optB88-vdW": -2.83, "RPBE": -2.09, "range": "0.90 eV, 33% of their mean size (0.16 eV without RPBE)", "signs": "agree"}, "clean": {"rev-vdW-DF2": -4.03, "r²SCAN+rVV10": -4.2, "optB88-vdW": -3.94, "RPBE": -3.39}}, "rise_from_the_clean_face_eV": {"rev-vdW-DF2": 1.13, "r²SCAN+rVV10": 1.21, "optB88-vdW": 1.11, "RPBE": 1.31, "range": "0.20 eV, 17% of their mean size (0.10 eV without RPBE)", "signs": "agree"}, "in_rev-vdW-DF2": {"bonded": "Cl to 3 Ru", "bonded_on_the_clean_face": "Cl to 3 Ru", "bonds_to_the_slab_Å": {"Cl1–Ru(s)": [2.38, 2.64, 2.66]}, "bader_charge_e": -0.42, "work_function_eV": {"the_layer_alone": 5.51, "with_it": 5.5}, "wavenumbers_cm-1": "100 105 251", "to_the_nearest_spectators_Å": ["Cl1–Cl(l) 3.47", "Cl1–Cl(l) 3.48", "Cl1–Cl(l) 3.70"], "structure_Å": "Cl1 0.00 0.00 2.01; Ru(s) 1.63 -0.59 0.03; Ru(s) 0.30 1.72 0.01; Ru(s) -1.07 -0.61 -0.03; Cl(l) 3.23 -1.25 1.99; Cl(l) 0.52 3.44 1.99; Cl(l) -0.83 -3.60 1.99"}, "run_times": ["a search for a fragment's layers with the learned potential PET-MAD (77 atoms): 969 s on 16 vCPUs (AMD EPYC).", "anneals by molecular dynamics, and relaxations with a learned potential, and not DFT, 2 runs (71 to 72 atoms): 105 to 131 s each on one shared H100.", "relaxations with a learned potential, and not DFT, 3 runs (71 to 72 atoms): 1 s each on one shared H100.", "rev-vdW-DF2 relaxation of a slab in our DFT code, 13 runs (71 to 72 atoms): 48 to 94 s each on 16 vCPUs (AMD EPYC, Intel Xeon).", "rev-vdW-DF2 single point on a slab in our DFT code, with a search for lower electronic states, 4 runs (71 to 72 atoms): 17 to 372 s each on 16 vCPUs (AMD EPYC).", "a search for a fragment's poses with the learned potential PET-MAD (65 atoms): 48 s on 16 vCPUs (AMD EPYC).", "a search for a fragment's poses among spectators with the learned potential PET-MAD (72 atoms): 265 s on 16 vCPUs (Intel Xeon).", "r²SCAN+rVV10 single point on a slab in our DFT code, with a search for lower electronic states, 2 runs (71 to 72 atoms): 113 to 172 s each on 16 vCPUs (AMD EPYC, Intel Xeon).", "optB88-vdW single point on a slab in our DFT code, with a search for lower electronic states, 2 runs (71 to 72 atoms): 39 to 103 s each on 16 vCPUs (AMD EPYC, Intel Xeon).", "RPBE single point on a slab in our DFT code, with a search for lower electronic states, 2 runs (71 to 72 atoms): 28 to 40 s each on 16 vCPUs (AMD EPYC).", "rev-vdW-DF2 force constants of an adsorbate by finite differences in our DFT code (72 atoms): 67 s on 16 vCPUs (AMD EPYC)."]}